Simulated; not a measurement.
{"formula": "MoZn5", "space_group": "Cmmm", "property": "Bader charges", "method": {"name": "r²SCAN, with Bader's analysis of the density", "program": "our DFT code", "known_error": "In our tests on over 100 crystals, our DFT code's and VASP's mean charges of an element differed by 0.01 e in the median, and by about 0.3 e at most, in perchlorates, where our DFT code's match a calculation with all the electrons."}, "notes": ["Sites are numbered by element in the order of the structure's list, and are given only where an element's atoms differ by 0.05 e or more.", "A Bader charge is not an oxidation state: in a salt it's usually smaller, and in an alloy it also counts how the atoms share the space.", "Our own script averages the atoms' charges, and gives any maximum of the density on a bond between two like atoms of a non-metal or metalloid to those atoms.", "Electrons between the atoms, as in an electride, count as an atom's unless the density has a maximum there."], "values": {"mean_charges_e": {"Mo": 0.21, "Zn": -0.04}, "charges_of_unlike_sites_e": {"Zn1": -0.04, "Zn2": 0.0, "Zn3": -0.08}, "mean_basin_volumes_Å3": {"Mo": 16.7, "Zn": 13.5}}, "structure": {"cell": {"a": 3.791, "b": 11.47, "c": 3.876}, "sites": [["Mo", "2a", 0, 0, 0], ["Zn", "2c", 0.5, 0, 0.5], ["Zn", "4i", 0, 0.3279, 0], ["Zn", "4j", 0, 0.1649, 0.5]], "relaxed_in": "r²SCAN", "starting_structure": "a calculated one from the Alexandria database"}, "ground_state": {"method": "r²SCAN", "program": "our DFT code", "energy_above_hull_meV_per_atom": 54, "magnetic_order": "none"}, "run_times": {"this_property": ["Our DFT code, r²SCAN single point with Bader charges (6 atoms, 972 k-points): 23 s on 4 vCPUs (AMD EPYC)."]}}